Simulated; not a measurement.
{"formula": "Ba4Rh", "space_group": "Cmmm", "property": "electric field gradients and quadrupole couplings", "method": {"name": "r²SCAN+rVV10", "program": "dft", "known_error": "In our tests on 74 crystals, 83 quadrupole couplings of various elements lay typically 10% from the measured ones, and within 25% four times in five, though small ones can be far off."}, "notes": ["The gradients are for atoms at rest. Vzz is the tensor's principal value of largest size. A coupling is the size of eQVzz/h, for the isotope's tabulated quadrupole moment Q (Stone, IAEA, INDC(NDS)-0833, 2021). A site's number counts its element's sites in the structure's order."], "caution": "Some of these results are doubtful; see the notes after them.", "values": {"sites": {"Ba1": {"Vzz_1e21_V_per_m2": -2.49, "asymmetry": 0.52, "Vzz_axis": "along c", "isotope": "137Ba", "quadrupole_coupling_size_MHz": 14.2, "highest_NQR_line_MHz": 7.43}, "Ba2": {"Vzz_1e21_V_per_m2": 0.5, "asymmetry": 0.81, "Vzz_axis": "along a", "isotope": "137Ba", "quadrupole_coupling_size_MHz": 2.83, "highest_NQR_line_MHz": 1.56}, "Rh": {"Vzz_1e21_V_per_m2": -3.48, "asymmetry": 0.95}}}, "structure": {"cell": {"a": 9.158, "b": 12.103, "c": 4.57}, "sites": [["Ba", "4g", 0.2747, 0, 0], ["Ba", "4j", 0, 0.2551, 0.5], ["Rh", "2c", 0.5, 0, 0.5]], "relaxed_in": "r²SCAN+rVV10", "starting_structure": "a calculated one from the Open Quantum Materials Database"}, "ground_state": {"method": "r²SCAN+rVV10", "program": "dft", "energy_above_hull_meV_per_atom": 0, "magnetic_order": "none"}, "notes_on_the_results": {"notes": ["At Ba2, a coarser mesh of k-points changes the gradient by 8%.", "At Rh, a coarser mesh of k-points may change the gradient by up to a quarter, or by 0.04 × 10²¹ V/m² where it is small.", "Where the asymmetry is near 1, Vzz's sign and axis say little.", "The remaining notes are on the crystal's structure and ground state.", "The crystal's relaxation moved far from the starting structure.", "The crystal's relaxation began in space group P2/m with 5 atoms in the primitive cell, and ended within 0.03 Å of the higher symmetry of space group Cmmm."]}, "run_times": {"this_property": ["r²SCAN+rVV10 single point with electric field gradients, 2 runs (5 atoms): 12 s (686 k-points) and 28 s (1,584 k-points) on 16 vCPUs (AMD EPYC)."]}}